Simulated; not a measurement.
{"property": "binding energies and charge levels of a defect pair", "host": "monoclinic HfO₂", "formula": "HfO2", "space_group": "P2_1/c", "defect": "C on a site of O next to an interstitial Cu", "symbol": "C_O–Cu_i", "method": "The defects' values and the gaps are calculated by DFT, and not measured. The main ones are the hybrid HSE06's, with PBE0's and r²SCAN's beside them where those were obtained. The program is the DFT code, a plane-wave PAW code, at 420 eV, with one mean-value k-point in each supercell. In every functional the cell is held at r²SCAN's lattice, and the host's sites and the distances between them are r²SCAN's. At each charge r²SCAN relaxed many starts in the small cell (sites, bonds made or broken, spins and random moves), and the best of those in the main cell. HSE06 then relaxed the best few at the charges that might be stable, with further starts where a carrier might settle on one atom. PBE0, whose gap is wider, relaxed HSE06's lowest states again. Charged cells have Kumagai and Oba's correction (Phys. Rev. B 89, 195205), by our own code, with the static permittivity. Band edges are the perfect crystal's in the same functional, a hybrid's from a coarse mesh plus r²SCAN's change to a fine one, and they aren't shifted to the measured gap. As a check of the size, r²SCAN's lowest structures were relaxed again in the large cell. There is no spin–orbit coupling, dispersion term or vibrational energy. Each run's spin is collinear and fixed. Open shells with no net spin were tried only on dangling bonds in a covalent crystal, or where some moments had turned over by themselves. Holes on separate anions were mostly tried only with parallel spins, so their net spin is undecided.", "known_error": "Against 60 measured levels of pairs, most of them in Si and none a deep one in an oxide, this method's HSE06 missed by 0.09 eV on average and by at most 0.42, so close levels or spins may be in the wrong order, and 14 of the 60 came out metastable or at or beyond a band's edge. Against 18 measured binding energies HSE06 missed by 0.21 eV on average and by at most 0.74, nearly always binding too strongly. Other functionals' values weren't checked against measurements. Levels in wide-gap oxides and nitrides are probably less sure, since they move with the share of exact exchange. The large cell moved about 95% of r²SCAN's levels and bindings by 0.09 eV or less, though it tends to move a layered host's further. Searching 61 defects again, with three times the random moves, found a lower state in HSE06 for 5 of them, by 0.2 to 0.5 eV, and at 7 of 183 stable charges.", "definitions": "The two parts are nearest neighbours of their kinds of site, and an interstitial lies beside its partner or on an atom beside it. A binding energy is the separate parts' energy less the pair's, so it's positive where they attract. At a fixed charge the parts share it in the cheapest way that their counted states allow, which may leave a hole (h⁺) or an electron (e⁻) to the crystal. At a given Fermi level each has its own stable charge, and electrons come and go at that level. A neutral defect is the lowest of its neutral state and its charged ones with their carriers given to the crystal, at the band's edge or self-trapped. Each charge has the lowest sites, shape and spin that were found for it, so a level may join states on unlike sites. Levels are thermodynamic. Stable charges, structures and unlabelled values are HSE06's. A level at or just beyond an edge is of a localised state, and may lie inside the real gap, above all where HSE06's is too narrow. Another functional's values are for the same charges, from its own valence band, and may lie outside its own gap. They're left out where no such state was obtained in it, or its lowest isn't counted. A state isn't counted if a carrier has over 30% of its weight spread on the far half of the atoms, so shallow, hydrogen-like levels are missing, and such a donor or acceptor shows as charged across the gap. Nor is one in which the host breaks down at an extreme charge, by joining its anions with more holes than the parts bring or by further atoms leaving their sites, though most that have a milder charge's shape do count, as do most pairs with v_O at +2. Such states weren't searched in full. A state's energy is its cell's less the perfect cell's, with its electrons exchanged at the valence band's top and no reservoir for its atoms. Its nearest atoms are in Å from its middle. An atom's moment is the spin in its share of the cell, which can be a neighbour's dangling bond's. A small v is a vacancy.", "notes_with_values_in_HSE06_unless_they_name_another_method": ["Some of these results are doubtful; see the notes after them."], "band_gap_eV": {"HSE06": 5.69, "PBE0": 6.45, "r2SCAN": 4.59}, "binding_energies": {"at_fixed_charge": [{"reaction": "C_O(+6) + Cu_i(+1) → C_O–Cu_i(+7)", "binding_eV": {"HSE06": -0.36, "PBE0": -0.35, "r2SCAN": -0.23, "r2SCAN_in_the_large_cell": -0.27}}, {"reaction": "C_O(+4) + Cu_i(+1) → C_O–Cu_i(+5)", "binding_eV": {"HSE06": -0.03, "PBE0": -0.03, "r2SCAN": 0.09, "r2SCAN_in_the_large_cell": 0.12}}, {"reaction": "C_O(+3) + Cu_i(+1) → C_O–Cu_i(+4)", "binding_eV": {"HSE06": 0.11, "PBE0": 0.11, "r2SCAN": 0.11, "r2SCAN_in_the_large_cell": 0.1}}, {"reaction": "C_O(-1) + Cu_i(+1) → C_O–Cu_i(0)", "binding_eV": {"HSE06": 1.72, "PBE0": 1.72, "r2SCAN": 1.77, "r2SCAN_in_the_large_cell": 1.78}}, {"reaction": "C_O(-2) + Cu_i(+1) → C_O–Cu_i(-1)", "binding_eV": {"HSE06": 1.8, "PBE0": 1.81, "r2SCAN": 1.8, "r2SCAN_in_the_large_cell": 1.83}}, {"reaction": "C_O(-2) + Cu_i(-1) → C_O–Cu_i(-3)", "binding_eV": {"HSE06": 0.58, "PBE0": 0.59, "r2SCAN": 0.6, "r2SCAN_in_the_large_cell": 0.52}}], "by_fermi_level_in_HSE06": [{"fermi_level": "the host's own trapped hole's", "reaction": "C_O(+6) + Cu_i(+3) + 2 e⁻ → C_O–Cu_i(+7)", "binding_eV": {"HSE06": -3.13}}, {"fermi_level": "mid-gap", "reaction": "C_O(+3) + Cu_i(+1) + 4 e⁻ → C_O–Cu_i(0)", "binding_eV": {"HSE06": 1.41}}, {"fermi_level": "the conduction band's bottom", "reaction": "C_O(-2) + Cu_i(-1) → C_O–Cu_i(-3)", "binding_eV": {"HSE06": 0.58}}], "between_neutral_defects_in_HSE06": {"binding_eV": {"HSE06": 3.85}, "with_their_carriers_in_the_crystal": []}}, "stable_charges_in_HSE06": [7, 5, 4, 0, -1, -3], "charge_transition_levels": [{"transition": "(+7/+5)", "above_valence_band_eV": {"HSE06": 1.9, "PBE0": 2.28, "r2SCAN": 1.1, "r2SCAN_in_the_large_cell": 1.07}, "below_conduction_band_in_HSE06_eV": 3.79}, {"transition": "(+5/+4)", "above_valence_band_eV": {"HSE06": 2.48, "PBE0": 2.86, "r2SCAN": 1.73, "r2SCAN_in_the_large_cell": 1.79}, "below_conduction_band_in_HSE06_eV": 3.2}, {"transition": "(+4/0)", "above_valence_band_eV": {"HSE06": 2.52, "PBE0": 2.9, "r2SCAN": 1.69, "r2SCAN_in_the_large_cell": 1.68}, "below_conduction_band_in_HSE06_eV": 3.17}, {"transition": "(0/-1)", "above_valence_band_eV": {"HSE06": 2.87, "PBE0": 3.27, "r2SCAN": 2.22, "r2SCAN_in_the_large_cell": 2.23}, "below_conduction_band_in_HSE06_eV": 2.81}, {"transition": "(-1/-3)", "above_valence_band_eV": {"HSE06": 5.46, "PBE0": 5.86, "r2SCAN": 4.62, "r2SCAN_in_the_large_cell": 4.66}, "below_conduction_band_in_HSE06_eV": 0.22}], "levels_of_metastable_charges_between": [{"transition": "(+7/+6)", "above_valence_band_eV": {"HSE06": 2.66, "r2SCAN": 1.85}, "below_conduction_band_in_HSE06_eV": 3.03}, {"transition": "(+6/+5)", "above_valence_band_eV": {"HSE06": 1.14, "r2SCAN": 0.34}, "below_conduction_band_in_HSE06_eV": 4.55}, {"transition": "(+4/+3)", "above_valence_band_eV": {"HSE06": 2.62, "r2SCAN": 1.56}, "below_conduction_band_in_HSE06_eV": 3.07}, {"transition": "(+3/+2)", "above_valence_band_eV": {"HSE06": 2.42, "r2SCAN": 1.8}, "below_conduction_band_in_HSE06_eV": 3.27}, {"transition": "(+2/+1)", "above_valence_band_eV": {"HSE06": 2.76, "r2SCAN": 1.82}, "below_conduction_band_in_HSE06_eV": 2.93}, {"transition": "(+1/0)", "above_valence_band_eV": {"HSE06": 2.27, "r2SCAN": 1.57}, "below_conduction_band_in_HSE06_eV": 3.42}, {"transition": "(-2/-3)", "above_valence_band_eV": {"HSE06": 5.09, "r2SCAN": 4.28}, "below_conduction_band_in_HSE06_eV": 0.59}], "parts_alone": {"C_O": {"stable_charges_in_HSE06": [6, 4, 3, 1, -2], "charge_transition_levels": [{"transition": "(+6/+4)", "above_valence_band_eV": {"HSE06": 2.06, "PBE0": 2.44, "r2SCAN": 1.26, "r2SCAN_in_the_large_cell": 1.26}, "below_conduction_band_in_HSE06_eV": 3.62}, {"transition": "(+4/+3)", "above_valence_band_eV": {"HSE06": 2.62, "PBE0": 3.0, "r2SCAN": 1.74, "r2SCAN_in_the_large_cell": 1.76}, "below_conduction_band_in_HSE06_eV": 3.07}, {"transition": "(+3/+1)", "above_valence_band_eV": {"HSE06": 2.87, "PBE0": 3.25, "r2SCAN": 2.06, "r2SCAN_in_the_large_cell": 2.05}, "below_conduction_band_in_HSE06_eV": 2.82}, {"transition": "(+1/-2)", "above_valence_band_eV": {"HSE06": 2.97, "PBE0": 3.36, "r2SCAN": 2.19, "r2SCAN_in_the_large_cell": 2.2}, "below_conduction_band_in_HSE06_eV": 2.72}], "levels_of_metastable_charges_between": [{"transition": "(+6/+5)", "above_valence_band_eV": {"HSE06": 2.76, "r2SCAN": 1.94}, "below_conduction_band_in_HSE06_eV": 2.93}, {"transition": "(+5/+4)", "above_valence_band_eV": {"HSE06": 1.36, "r2SCAN": 0.58}, "below_conduction_band_in_HSE06_eV": 4.32}, {"transition": "(+3/+2)", "above_valence_band_eV": {"HSE06": 2.95, "PBE0": 3.33, "r2SCAN": 2.12, "r2SCAN_in_the_large_cell": 2.11}, "below_conduction_band_in_HSE06_eV": 2.74}, {"transition": "(+2/+1)", "above_valence_band_eV": {"HSE06": 2.79, "PBE0": 3.17, "r2SCAN": 1.99, "r2SCAN_in_the_large_cell": 1.99}, "below_conduction_band_in_HSE06_eV": 2.9}, {"transition": "(+1/0)", "above_valence_band_eV": {"HSE06": 3.08, "PBE0": 3.48, "r2SCAN": 2.31, "r2SCAN_in_the_large_cell": 2.32}, "below_conduction_band_in_HSE06_eV": 2.61}, {"transition": "(0/-1)", "above_valence_band_eV": {"HSE06": 2.87, "PBE0": 3.24, "r2SCAN": 1.99, "r2SCAN_in_the_large_cell": 2.0}, "below_conduction_band_in_HSE06_eV": 2.82}, {"transition": "(-1/-2)", "above_valence_band_eV": {"HSE06": 2.96, "PBE0": 3.36, "r2SCAN": 2.26, "r2SCAN_in_the_large_cell": 2.28}, "below_conduction_band_in_HSE06_eV": 2.73}]}, "Cu_i": {"stable_charges_in_HSE06": [3, 2, 1, -1], "charge_transition_levels": [{"transition": "(+3/+2)", "above_valence_band_eV": {"HSE06": 0.58, "PBE0": 0.96, "r2SCAN": 0.31, "r2SCAN_in_the_large_cell": 0.33}, "below_conduction_band_in_HSE06_eV": 5.1}, {"transition": "(+2/+1)", "above_valence_band_eV": {"HSE06": 2.4, "PBE0": 2.79, "r2SCAN": 1.68, "r2SCAN_in_the_large_cell": 1.69}, "below_conduction_band_in_HSE06_eV": 3.28}, {"transition": "(+1/-1)", "above_valence_band_eV": {"HSE06": 4.85, "PBE0": 5.25, "r2SCAN": 4.02, "r2SCAN_in_the_large_cell": 4.01}, "below_conduction_band_in_HSE06_eV": 0.84}], "levels_of_metastable_charges_between": [{"transition": "(+1/0)", "above_valence_band_eV": {"HSE06": 5.0, "PBE0": 5.4, "r2SCAN": 4.15, "r2SCAN_in_the_large_cell": 4.14}, "below_conduction_band_in_HSE06_eV": 0.69}, {"transition": "(0/-1)", "above_valence_band_eV": {"HSE06": 4.71, "PBE0": 5.1, "r2SCAN": 3.88, "r2SCAN_in_the_large_cell": 3.87}, "below_conduction_band_in_HSE06_eV": 0.98}]}}, "states": [{"method": "HSE06", "charge": 7, "stable_for_fermi_levels_eV": [0.0, 1.9], "net_spin_μB": 0, "structure": "One C lies between the sites, with 3 O at 1.27 to 1.28 Å and 1 Hf at 2.51 Å. One Cu lies between the sites, with 3 O at 1.87 to 2.13 Å and 2 Hf at 2.57 to 2.58 Å. A 3-fold site of O is empty, 2.41 Å from the C and 1.72 Å from the Cu. Those two atoms are 3.84 Å apart. Of the host's other atoms, these have drawn apart: Hf–O from 2.14 to 2.81 Å.", "energy_eV": {"HSE06": -6316.682}, "of_which_Kumagai_Oba_correction_eV": 5.271, "nearest_atoms": ["C -0.16 1.19 1.67", "Cu 0.38 -1.33 -1.17", "O 0.05 1.84 0.60", "O -0.07 1.79 2.79", "O -0.56 -0.02 1.68", "O 0.22 -2.18 0.49", "O 0.27 -0.65 -2.92", "O 0.80 -3.22 -2.08", "O -2.31 -0.25 -1.27", "Hf -1.02 0.92 -2.48", "Hf 1.87 1.22 -0.36", "Hf -1.72 -1.53 0.31", "O 0.73 1.89 -1.91", "O 2.63 -0.32 -1.48", "Hf -2.25 0.78 3.00", "O -2.51 2.23 1.45", "Hf 2.14 -1.82 -2.99", "O 2.16 -0.23 1.14", "Hf 1.21 3.61 2.44", "O -2.14 -2.83 -1.17", "O -2.02 2.37 -1.20", "O 2.54 2.34 1.34"], "next_state_found": {"method": "HSE06", "higher_by_eV": {"HSE06": 0.21}, "net_spin_μB": 0, "structure": "One C lies between the sites, with 3 O at 1.26 to 1.29 Å and 2 Hf at 2.54 to 2.80 Å. One Cu lies between the sites, with 3 O at 1.85 to 2.14 Å and 2 Hf at 2.55 to 2.59 Å. A 3-fold site of O is empty, 2.40 Å from the C and 1.81 Å from the Cu. Those two atoms are 3.95 Å apart. Of the host's other atoms, these have drawn apart: Hf–O from 2.14 to 2.98 Å and Hf–O from 2.14 to 2.89 Å."}}, {"method": "HSE06", "charge": 6, "stable_for_fermi_levels_eV": null, "net_spin_μB": 1, "structure": "One C lies between the sites, with 3 O at 1.35 to 1.37 Å and 3 Hf at 2.58 to 2.74 Å. One Cu lies between the sites, with 3 O at 1.86 to 2.14 Å and 2 Hf at 2.56 Å. A 3-fold site of O is empty, 2.48 Å from the C and 1.73 Å from the Cu. Those two atoms are 3.85 Å apart. Its largest moments, in μB, are 0.58 on C, 0.10 on O and 0.10 on O.", "energy_eV": {"HSE06": -6314.024}, "of_which_Kumagai_Oba_correction_eV": 4.019}, {"method": "HSE06", "charge": 5, "stable_for_fermi_levels_eV": [1.9, 2.48], "net_spin_μB": 0, "structure": "One Cu lies between the sites, with 3 O at 1.83 to 2.16 Å and 2 Hf at 2.54 to 2.58 Å. One C lies between the sites, with 2 O at 1.29 to 1.31 Å and 2 Hf at 2.38 to 2.65 Å. A 3-fold site of O is empty, 1.82 Å from the Cu and 2.15 Å from the C. Those two atoms are 3.85 Å apart.", "energy_eV": {"HSE06": -6312.883}, "of_which_Kumagai_Oba_correction_eV": 2.97, "nearest_atoms": ["Cu -0.05 1.17 1.46", "C 0.10 -1.48 -1.32", "O 0.32 -0.66 -2.29", "O 0.70 -2.63 -1.57", "O -0.43 -0.42 2.28", "O 0.51 2.78 0.77", "O 0.00 2.03 3.44", "Hf -1.30 -1.38 0.60", "Hf -0.91 1.18 -2.09", "O -2.18 -0.10 -0.98", "Hf 2.04 1.45 0.04", "O 0.94 1.89 -1.70", "O -1.99 -2.75 -0.85", "O 0.44 -2.42 0.99", "Hf -1.83 0.94 3.31", "O -2.29 2.40 1.78", "Hf 2.41 -1.61 -2.60", "O 2.33 -0.06 1.47", "O -1.42 -2.75 -3.43", "O -1.84 2.51 -0.84", "Hf 1.23 3.54 2.74"], "next_state_found": {"method": "HSE06", "higher_by_eV": {"HSE06": 0.38}, "net_spin_μB": 0, "structure": "One Cu lies between the sites, with 3 O at 1.82 to 2.13 Å and 3 Hf at 2.54 to 2.84 Å. One C lies between the sites, with 2 O at 1.30 to 1.32 Å and 2 Hf at 2.36 to 2.65 Å. A 3-fold site of O is empty, 1.76 Å from the Cu and 5.01 Å from the C. Those two atoms are 4.25 Å apart."}}, {"method": "HSE06", "charge": 4, "stable_for_fermi_levels_eV": [2.48, 2.52], "net_spin_μB": 1, "structure": "One O lies between the sites, with 1 C at 1.36 Å, 2 Hf at 2.18 to 2.26 Å and 4 O at 2.31 to 2.69 Å. One Cu lies between the sites, with 3 O at 1.96 to 2.55 Å, 1 C at 2.07 Å and 3 Hf at 2.52 to 2.80 Å. One C lies 0.97 Å from a 3-fold site of O, with 2 O at 1.36 to 1.38 Å, 1 Cu at 2.07 Å and 3 Hf at 2.36 to 2.68 Å. A 3-fold site of O is empty, 1.06 Å from the O, 3.98 Å from the Cu and 2.41 Å from the C. Its largest moments, in μB, are 0.51 on C and 0.12 on O.", "energy_eV": {"HSE06": -6310.399}, "of_which_Kumagai_Oba_correction_eV": 1.957, "nearest_atoms": ["O 0.17 -0.47 -0.71", "Cu -0.57 1.18 1.82", "C 0.22 -0.33 0.65", "O 0.37 -1.52 1.34", "O 0.29 2.94 1.83", "O -0.71 -0.28 3.32", "Hf -1.06 1.30 -1.05", "Hf 2.04 -1.49 -1.45", "O -1.89 0.09 -2.62", "Hf -0.61 -1.12 -3.78", "Hf -1.78 -1.13 1.61", "O 1.14 -1.99 -3.27", "Hf 1.80 1.63 1.08", "O -2.48 2.58 2.75", "O 2.68 0.04 -0.08", "O -2.04 2.67 0.16", "O 0.83 -3.06 -0.85", "O 0.57 0.48 -4.28", "O 0.76 2.15 -0.73", "O 2.17 0.16 2.55", "Hf -1.92 1.16 4.27", "O -2.54 0.05 -0.02", "O -3.11 0.10 2.59", "O -0.15 2.23 4.47", "O -1.60 -2.56 -2.47", "O 2.98 0.07 -2.67"], "next_state_found": {"method": "HSE06", "higher_by_eV": {"HSE06": 0.16}, "net_spin_μB": 1, "structure": "One C lies between the sites, with 2 O at 1.36 to 1.39 Å, 1 Cu at 2.08 Å and 2 Hf at 2.38 to 2.43 Å. One Cu lies between the sites, with 3 O at 2.03 to 2.17 Å, 1 C at 2.08 Å and 4 Hf at 2.55 to 2.80 Å. A 3-fold site of O is empty, 1.05 Å from the C and 1.30 Å from the Cu. Those two atoms are 2.08 Å apart. Its largest moments, in μB, are 0.55 on C and 0.10 on O."}}, {"method": "HSE06", "charge": 3, "stable_for_fermi_levels_eV": null, "net_spin_μB": 0, "structure": "One O lies between the sites, with 1 C at 1.45 Å, 2 Hf at 2.12 to 2.23 Å and 4 O at 2.37 to 2.71 Å. One Cu lies between the sites, with 4 O at 1.97 to 2.56 Å, 1 C at 2.07 Å and 4 Hf at 2.54 to 2.84 Å. One C lies 0.89 Å from a 3-fold site of O, with 2 O at 1.45 to 1.47 Å, 1 Cu at 2.07 Å and 3 Hf at 2.30 to 2.64 Å. A 3-fold site of O is empty, 1.05 Å from the O, 4.00 Å from the Cu and 2.48 Å from the C.", "energy_eV": {"HSE06": -6307.779}, "of_which_Kumagai_Oba_correction_eV": 1.198}, {"method": "HSE06", "charge": 2, "stable_for_fermi_levels_eV": null, "net_spin_μB": 1, "structure": "One C lies 0.90 Å from a 3-fold site of O, with 1 O at 1.44 Å, 1 Cu at 1.99 Å and 2 Hf at 2.21 to 2.23 Å. One Cu lies between the sites, with 1 C at 1.99 Å, 4 O at 2.04 to 2.54 Å and 3 Hf at 2.56 to 2.75 Å. Those two atoms are 1.99 Å apart. Its largest moments, in μB, are 0.60 on C and 0.10 on Cu.", "energy_eV": {"HSE06": -6305.361}, "of_which_Kumagai_Oba_correction_eV": 0.64}, {"method": "HSE06", "charge": 1, "stable_for_fermi_levels_eV": null, "net_spin_μB": 2, "structure": "One Cu lies between the sites, with 1 C at 1.90 Å, 4 O at 1.95 to 2.53 Å and 2 Hf at 2.53 to 2.55 Å. One C lies on a 3-fold site of O, with 1 Cu at 1.90 Å, 3 Hf at 2.16 to 2.24 Å and 5 O at 2.66 to 2.79 Å. Those two atoms are 1.90 Å apart. Its largest moments, in μB, are 0.91 on C, 0.51 on Cu, 0.12 on O and 0.11 on O.", "energy_eV": {"HSE06": -6302.601}, "of_which_Kumagai_Oba_correction_eV": 0.233}, {"method": "HSE06", "charge": 0, "stable_for_fermi_levels_eV": [2.52, 2.87], "net_spin_μB": 1, "structure": "One Cu lies between the sites, with 1 C at 1.88 Å, 3 O at 1.91 to 2.47 Å and 3 Hf at 2.59 to 2.71 Å. One C lies on a 4-fold site of O, with 1 Cu at 1.88 Å, 4 Hf at 2.20 to 2.33 Å and 6 O at 2.65 to 2.84 Å. Those two atoms are 1.88 Å apart. Its largest moments, in μB, are 0.62 on C and 0.11 on Cu.", "energy_eV": {"HSE06": -6300.331}, "of_which_Kumagai_Oba_correction_eV": 0, "nearest_atoms": ["Cu 0.73 0.44 -0.39", "C -0.73 -0.44 0.39", "O 1.50 1.72 -1.57", "O 2.07 -1.01 -0.65", "Hf -0.28 1.10 1.90", "Hf -2.39 -1.53 1.36", "Hf 0.18 -2.11 -0.88", "Hf -1.98 0.60 -1.27", "O -0.40 -0.58 -2.34", "O 0.95 2.55 1.08", "O 1.52 -0.05 2.08", "O -3.18 -0.88 -0.53", "O -1.43 2.17 0.17", "Hf 3.28 0.59 -1.32", "O -1.30 -0.50 3.06", "O -1.34 -3.19 0.14", "Hf 0.20 3.21 -0.80", "O 0.99 -2.68 1.02"], "next_state_found": {"method": "HSE06", "higher_by_eV": {"HSE06": 0.89}, "net_spin_μB": 1, "structure": "One Cu lies between the sites, with 1 C at 1.91 Å, 3 O at 1.98 Å and 2 Hf at 2.51 to 2.52 Å. One C lies on a 3-fold site of O, with 1 Cu at 1.91 Å, 3 Hf at 2.08 to 2.13 Å and 1 O at 2.70 Å. Those two atoms are 1.91 Å apart. Its largest moments, in μB, are 0.47 on Cu, 0.20 on C, 0.11 on O and 0.10 on O."}}, {"method": "HSE06", "charge": -1, "stable_for_fermi_levels_eV": [2.87, 5.46], "net_spin_μB": 0, "structure": "One Cu lies between the sites, with 3 O at 1.90 to 2.44 Å, 1 C at 1.93 Å and 5 Hf at 2.58 to 2.81 Å. One C lies on a 4-fold site of O, with 1 Cu at 1.93 Å, 4 Hf at 2.13 to 2.22 Å and 3 O at 2.66 to 2.75 Å. Those two atoms are 1.93 Å apart.", "energy_eV": {"HSE06": -6297.458}, "of_which_Kumagai_Oba_correction_eV": -0.057, "nearest_atoms": ["Cu 0.75 0.45 -0.40", "C -0.75 -0.45 0.40", "O 1.56 1.73 -1.54", "O 2.09 -1.03 -0.59", "Hf -2.32 -1.52 1.35", "Hf -0.25 1.00 1.91", "Hf -1.93 0.56 -1.18", "Hf 0.19 -2.09 -0.77", "O -0.34 -0.59 -2.31", "O 0.99 2.51 1.13", "O -3.22 -0.88 -0.49", "Hf 3.30 0.56 -1.27", "O 1.57 -0.09 2.13", "O -1.41 2.19 0.20", "O -1.28 -0.52 3.13", "Hf 0.22 3.18 -0.75", "O -1.32 -3.22 0.20"], "next_state_found": {"method": "HSE06", "higher_by_eV": {"HSE06": 0.53}, "net_spin_μB": 0, "structure": "One Cu lies between the sites, with 3 O at 1.93 to 2.10 Å, 1 C at 2.02 Å and 5 Hf at 2.56 to 2.81 Å. One C lies on a 4-fold site of O, with 1 Cu at 2.02 Å, 4 Hf at 2.16 to 2.19 Å and 4 O at 2.66 to 2.77 Å. Those two atoms are 2.02 Å apart."}}, {"method": "HSE06", "charge": -2, "stable_for_fermi_levels_eV": null, "net_spin_μB": 1, "structure": "One Cu lies between the sites, with 3 O at 1.98 to 2.30 Å, 1 C at 2.03 Å and 6 Hf at 2.60 to 2.75 Å. One C lies on a 4-fold site of O, with 1 Cu at 2.03 Å, 4 Hf at 2.14 to 2.19 Å and 3 O at 2.67 to 2.75 Å. Those two atoms are 2.03 Å apart. Its largest moments, in μB, are 0.25 on Cu, 0.18 on Hf and 0.10 on Hf.", "energy_eV": {"HSE06": -6291.627}, "of_which_Kumagai_Oba_correction_eV": 0.05}, {"method": "HSE06", "charge": -3, "stable_for_fermi_levels_eV": [5.46, 5.69], "net_spin_μB": 0, "structure": "One O lies between the sites, with 4 Hf at 2.10 to 2.41 Å and 3 O at 2.36 to 2.58 Å. One Cu lies between the sites, with 2 O at 1.97 to 2.33 Å, 1 C at 1.99 Å and 5 Hf at 2.54 to 2.71 Å. One C lies on a 4-fold site of O, with 1 Cu at 1.99 Å, 4 Hf at 2.11 to 2.21 Å and 1 O at 2.65 Å. A 3-fold site of O is empty, 1.15 Å from the O, 1.71 Å from the Cu and 3.60 Å from the C.", "energy_eV": {"HSE06": -6286.532}, "of_which_Kumagai_Oba_correction_eV": 0.242, "nearest_atoms": ["O -1.13 -1.46 1.16", "Cu 0.10 0.61 -0.38", "C 1.61 1.50 -1.33", "Hf 0.44 -2.05 -0.12", "Hf -2.30 0.29 0.37", "O -1.22 2.07 -0.34", "Hf 0.12 -0.03 2.43", "Hf 3.18 2.53 -2.29", "Hf 1.08 -0.01 -2.77", "Hf 0.68 3.12 -0.17", "Hf 2.73 0.43 0.24", "O 1.22 1.64 1.38", "O -1.09 -1.27 3.51", "Hf -2.56 -2.48 2.81", "O -3.55 -1.11 1.51", "O 1.69 -1.12 1.52", "O -1.58 1.06 2.18", "O -1.10 -3.39 -0.56", "O 4.08 1.86 -0.45", "O 2.23 -1.17 -1.13", "O -0.16 -1.57 -2.09", "O 2.15 1.52 -4.06", "O 2.19 4.25 -1.15", "O -0.72 1.09 -3.05", "O -1.54 -4.11 2.16", "O -2.96 -1.09 -1.12"], "next_state_found": {"method": "HSE06", "higher_by_eV": {"HSE06": 0.13}, "net_spin_μB": 0, "structure": "One Cu lies between the sites, with 3 O at 2.00 to 2.36 Å, 1 C at 2.07 Å and 6 Hf at 2.58 to 2.75 Å. One C lies on a 4-fold site of O, with 1 Cu at 2.07 Å, 4 Hf at 2.13 to 2.19 Å and 3 O at 2.68 to 2.75 Å. Those two atoms are 2.07 Å apart."}}, {"method": "HSE06", "charge": -4, "stable_for_fermi_levels_eV": null, "net_spin_μB": 1, "structure": "One O lies between the sites, with 4 Hf at 2.11 to 2.39 Å and 3 O at 2.35 to 2.57 Å. One Cu lies between the sites, with 1 C at 1.98 Å, 2 O at 2.01 to 2.47 Å and 5 Hf at 2.46 to 2.73 Å. One C lies on a 4-fold site of O, with 1 Cu at 1.98 Å, 4 Hf at 2.10 to 2.20 Å and 1 O at 2.65 Å. A 3-fold site of O is empty, 1.17 Å from the O, 1.72 Å from the Cu and 3.59 Å from the C. Its largest moments, in μB, are 0.27 on Hf, 0.14 on Hf and 0.13 on Cu.", "energy_eV": {"HSE06": -6280.608}, "of_which_Kumagai_Oba_correction_eV": 0.66}, {"method": "HSE06", "charge": -5, "stable_for_fermi_levels_eV": null, "net_spin_μB": 0, "structure": "One O lies between the sites, with 4 Hf at 2.12 to 2.36 Å and 3 O at 2.34 to 2.56 Å. One Cu lies between the sites, with 1 C at 1.98 Å, 2 O at 2.05 to 2.59 Å and 5 Hf at 2.40 to 2.75 Å. One C lies on a 4-fold site of O, with 1 Cu at 1.98 Å, 4 Hf at 2.09 to 2.19 Å and 1 O at 2.66 Å. A 3-fold site of O is empty, 1.18 Å from the O, 1.71 Å from the Cu and 3.57 Å from the C.", "energy_eV": {"HSE06": -6274.526}, "of_which_Kumagai_Oba_correction_eV": 1.243}], "search": {"charges_tried": [-5, -4, -3, -2, -1, 0, 1, 2, 3, 4, 5, 6, 7, 8], "r2SCAN_relaxations_in_the_small_cell": 956, "r2SCAN_relaxations_in_the_main_cell": 94, "HSE06_relaxations": 63}, "host_crystal": {"lattice": "relaxed in r²SCAN", "primitive_cell_Å": ["5.1140 0.0000 -0.0063", "0.0000 5.1815 0.0000", "-0.8642 0.0000 5.2243"], "atoms_Å": ["Hf 0.8923 0.2168 1.5230", "Hf 3.3574 4.9648 3.6950", "Hf 3.7896 2.8075 1.0828", "Hf 0.4602 2.3740 4.1351", "O -0.1845 3.8465 2.7241", "O 4.4343 1.3350 2.4938", "O 4.0022 1.2557 5.1060", "O 0.2476 3.9258 0.1120", "O 1.6318 0.8613 3.4243", "O 2.6180 4.3202 1.7937", "O 2.1859 3.4521 4.4058", "O 2.0639 1.7294 0.8121"], "static_permittivity_in_r2SCAN_xx_yy_zz": [19.8, 18.3, 15.0], "supercells": {"small": {"atoms": 96, "nearest_image_Å": 10.6}, "main": {"atoms": 144, "nearest_image_Å": 12.4, "matrix": [[-1, 2, -1], [1, 2, 1], [2, -1, -1]], "k_point": [0.23, -0.23, -0.208]}, "large": {"atoms": 288, "nearest_image_Å": 15.9}}}, "notes_on_the_results": {"notes_with_values_in_HSE06_unless_they_name_another_method": ["C_O–Cu_i(+7) has a charge correction of 5.3 eV, so its energy is less sure.", "C_O–Cu_i(+7) fits a point charge poorly, so its correction may be off by 0.3 eV, by a rough estimate.", "C_O–Cu_i(+5) has a charge correction of 3.0 eV, so its energy is less sure.", "C_O–Cu_i(+5) fits a point charge poorly, so its correction may be off by 0.2 eV, by a rough estimate.", "C_O–Cu_i(+4) has more of the host's atoms off their sites than at -1, so its further carriers may be held by the rearranged host as much as by the defect.", "C_O–Cu_i(-3) has more of the host's atoms off their sites than at -1, so its further carriers may be held by the rearranged host as much as by the defect.", "C_O(+6) has more of the host's atoms off their sites than at -2, so its further carriers may be held by the rearranged host as much as by the defect.", "C_O(+6) has a charge correction of 3.3 eV, so its energy is less sure.", "C_O(+6) fits a point charge poorly, so its correction may be off by 0.2 eV, by a rough estimate.", "The search of C_O–Cu_i went no further than +8, its own limit, though its parts alone reach +9 in all, so near the valence band a level may be missing and the binding too weak.", "In HSE06 the host traps a hole by itself, 0.10 eV from the band's edge, so a further one that a defect holds no more than 0.05 eV deeper isn't counted."]}, "run_times": ["search of many r²SCAN relaxations, four at a time, in the small cell, 18 runs (96 to 97 atoms): 2,297 to 6,091 s each on 16 vCPUs (AMD EPYC).", "r²SCAN relaxation, in the main cell, 95 runs: 79 to 566 s each on 8 vCPUs (AMD EPYC, Intel Xeon).", "HSE06 band edges, in the primitive cell (12 atoms): 17 s on 32 vCPUs (AMD EPYC).", "r²SCAN band edges, in the primitive cell, 2 runs (12 atoms): 8 to 42 s each on 32 vCPUs (AMD EPYC).", "HSE06 relaxation, in the main cell, 64 runs: 7 to 29 s each on one H100.", "r²SCAN relaxation, in the large cell: 94 s on 32 vCPUs (AMD EPYC).", "r²SCAN relaxation, in the large cell, 8 runs: 8 to 16 s each on one H100.", "PBE0 relaxation, in the main cell, 9 runs: 7 to 15 s each on one H100.", "PBE0 band edges, in the primitive cell (12 atoms): 15 s on 32 vCPUs (AMD EPYC)."]}